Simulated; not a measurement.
{"film": "amorphous In–Ga–Zn oxide (In:Ga:Zn = 5:1:3)", "defect": "one added H", "method": "Plane-wave PAW DFT in VASP 6.6.1, with the potentials In_d, Ga_d_GW, Zn, O and H, at 450 eV, in a periodic amorphous cell of about 72 metal atoms, made self-consistent at the one k-point (¼, ¼, ¼). Each run begins with a rough one in PBEsol, which in a charged cell gives a BRMIX warning, as it starts from neutral atoms. Every run is a single point at a structure that r²SCAN relaxed in our DFT code, in a cell that a learned potential had quenched. A defect's structure is a minimum from a search about one site. It needn't be the lowest there, nor its charge the stable one. The cell has one defect for about 100 O, and a uniform background cancels any charge. Its O are matched to the perfect film's by the least movement, which also names any vacant site, and a distance from the defect is from the nearest of that site and its H. r²SCAN and LAK are meta-GGAs, and HSE06 is a screened hybrid. A quadrupole coupling, as NMR sees it, is C_Q = eQV_zz/h, where V_zz is the largest principal value in size of the electric field gradient at the nucleus, with the atoms at rest and no spin. η is that tensor's asymmetry, from 0 to 1, and near 1 the sign of C_Q means little. Q is 2.85783 for ²H, −25.58 for ¹⁷O, 772 for ¹¹⁵In, 107 for ⁷¹Ga and 122 for ⁶⁷Zn, in mb (Pyykkö, Mol. Phys. 116, 1328, 2018), the last good to 8%. The cores are frozen, so their polarisation is left out. The atoms described are any H, any hydroxyl's O, the nearest metal to any H on metal and, where electrons are trapped, the nearby metal or pair of metals whose spheres gain most s electrons in r²SCAN. Beside an H, those must also match the metals that hold the electrons in our DFT code. If that leaves no O or no metal, the most changed one is added, which is that within 4 Å whose 1s level the defect moves most, up or down. In, Ga and Zn count as bonded to O within 2.65, 2.35 and 2.5 Å, and to H within 2.45, 2.2 and 2.25, and H to O within 1.3.", "film's_making": "The film is modelled by 6 cubic, periodic and stoichiometric cells of 168 atoms, with no surface and no hydrogen of their own. A learned potential cooled each from a melt, at 10 K/ps from 1,900 to 700 K, at no pressure. 2 more of this film's cells were dropped for beginning to crystallise. r²SCAN relaxed the cells to zero pressure, though a cube keeps a shear stress of about 1 GPa, and aged them: it put a vacancy (neutral, and +2) or a proton at each O, or a hydride beside each metal atom, relaxed, undid that and relaxed again, and kept any form that was over 0.04 eV lower with no O–O or metal–metal bond. A wider search can still find lower ones. A sputtered or ALD film isn't made so, and its structure may differ.", "known_errors": "Against PySCF's r²SCAN with all electrons in 11 small molecules, the gradients at In, Ga and Zn were on average 10 to 12% too small with the usual potentials, and 2 to 4% with semicore ones, which free the next s and p shells. With either they were about 4% too small at O, and 3% too large at H. In four cells of amorphous InGaZnO₄, semicore potentials raised In's by 10%, Ga's by 9% and Zn's by 4%. No value here is corrected for that. In five defects' cells with the usual potentials, a cutoff of 600 eV or four k-points moved an element's in r²SCAN by under 1% on average. No larger cell was tried, and no second code has repeated a film.", "lab_check": "Against seven measured couplings of Zn, Ga and O in crystalline oxides and hydroxides, r²SCAN's median miss was 20%, which misses our bar of 15%, LAK's 20% and HSE06's 18%. r²SCAN's were 20 to 26% too small at three Ga, 43% at the one Zn, and up to 17% too large at three O. With semicore potentials, which we tried afterwards, its median miss was 18%. We found none at In or H, or in a film.", "series": "Quadrupole couplings: added H atoms in amorphous In–Ga–Zn oxide (In:Ga:Zn = 5:1:3)", "cell": {"name": "cell 1, site 110", "atoms_with_no_defect": "In40 Ga8 Zn24 O96", "side_Å": 12.89, "film's_density_g/cm³": 6.31}, "charge": "−1", "hydrogen_is": "H on metal", "atoms_within_4_Å_of_the_defect_or_described_below,_by_their_numbers_in_this_cell,_xyz_in_Å": "H 168: 0.00 0.00 0.00; In 5: -1.18 0.33 1.43; In 2: 0.19 -1.82 -0.55; O 158: 1.05 1.31 1.56; O 82: -2.10 1.04 -0.56; O 148: -1.33 -1.88 1.04; In 22: 2.50 0.23 0.43; O 149: 1.34 1.70 -1.37; O 81: -0.36 -0.87 -2.38; O 110: 2.09 -0.96 -1.28; O 85: 1.43 -1.93 1.28; In 12: -0.67 2.34 -1.40; Zn 48: -2.09 0.01 -2.59; In 33: 1.57 0.24 -2.96; O 89: -0.38 -0.50 3.34; O 76: -1.43 2.22 2.58; In 29: -0.16 -2.56 2.69; In 28: 1.41 0.56 3.50; In 32: 0.29 3.38 1.82; O 144: -3.09 -0.29 2.31; O 122: -0.28 -3.79 -1.07; O 147: -0.88 3.89 0.08", "about_this_form": ["This form came from a search for H on metal, which usually isn't the lowest at this charge: in r²SCAN a hydroxyl beside a metal–metal bond is often lower."], "nuclei": [{"nucleus": "²H of atom 168", "is": "an H on metal", "neighbours_(and_how_many_O_each_metal_has)": "In at 1.88 Å (6 O), In at 1.91 Å (5 O); nearest O at 2.29 and 2.41 Å", "C_Q_MHz": {"r²SCAN": 0.043, "LAK": 0.045, "HSE06": 0.044}, "η": {"r²SCAN": 0.55, "LAK": 0.55, "HSE06": 0.55}}, {"nucleus": "¹⁷O of atom 148", "is": "the most changed O within 4 Å", "neighbours_(and_how_many_O_each_metal_has)": "In at 2.12 Å (6 O), In at 2.14 Å (6 O), In at 2.20 Å (5 O), In at 2.25 Å (6 O)", "from_the_defect_Å": 2.53, "in_the_perfect_film": "In at 2.15 Å (5 O), In at 2.16 Å (6 O), In at 2.20 Å (6 O), In at 2.22 Å (6 O)", "moved_from_there_Å": 0.25, "in_the_perfect_film_in_r²SCAN": {"C_Q_MHz": -2.09, "η": 0.58}, "C_Q_MHz": {"r²SCAN": 1.65, "LAK": 1.52, "HSE06": 1.74}, "η": {"r²SCAN": 0.83, "LAK": 0.83, "HSE06": 0.92}}, {"nucleus": "¹¹⁵In of atom 5", "is": "the nearest metal to an H on metal", "neighbours": "O at 2.20, 2.23, 2.23, 2.25, 2.30 and 2.44 Å; H at 1.88 Å; nearest metal Zn at 3.08 Å", "from_the_defect_Å": 1.88, "in_the_perfect_film": "O at 2.15, 2.16, 2.19, 2.19, 2.22 and 2.23 Å; nearest metal Zn at 3.10 Å", "moved_from_there_Å": 0.13, "in_the_perfect_film_in_r²SCAN": {"C_Q_MHz": -79, "η": 0.46}, "C_Q_MHz": {"r²SCAN": -157, "LAK": -161, "HSE06": -168}, "η": {"r²SCAN": 0.44, "LAK": 0.42, "HSE06": 0.43}}], "other_atoms_within_4_Å": {"columns": "the atom (and its neighbours), its distance from the defect in Å, C_Q in MHz in the perfect film in r²SCAN, the same here in r²SCAN, LAK and HSE06, and η here in r²SCAN", "rows": ["In 2 (5 O and 1 H, was 5 O) 1.91 220 171 170 179 0.63", "O 158 (In4) 2.29 -2.34 3.30 -3.16 3.55 0.98", "O 82 (In3Zn) 2.41 3.83 3.17 2.95 3.35 0.59", "In 22 (7 O, was 6 O) 2.54 259 276 275 290 0.96", "O 149 (In3Zn) 2.56 3.97 4.45 4.25 4.62 0.55", "O 81 (In3Zn) 2.56 1.29 1.28 1.28 1.26 0.56", "O 110 (In4) 2.63 2.48 -2.17 -2.10 -2.27 0.69", "O 85 (In4, was In3) 2.72 3.44 3.63 3.34 3.86 0.72", "In 12 (5 O) 2.81 139 -143 -142 -150 0.94", "Zn 48 (5 O) 3.33 -27.4 -23.1 -23.6 -23.8 0.78", "In 33 (6 O) 3.35 -144 -182 -181 -190 0.35", "O 89 (In3Zn) 3.40 -3.69 -3.53 -3.31 -3.68 0.39", "O 76 (In3Ga) 3.70 2.51 2.76 2.64 2.84 0.32", "In 29 (6 O) 3.72 157 -97 -96 -102 0.78", "In 28 (5 O) 3.81 -157 145 144 153 0.87", "In 32 (6 O) 3.85 220 -164 -162 -173 0.84", "O 144 (In2Zn2) 3.87 1.15 2.11 1.94 2.23 0.67", "O 122 (In2GaZn) 3.95 -2.70 -2.73 -2.59 -2.86 0.64", "O 147 (In3Zn) 3.99 2.90 2.81 2.68 2.92 0.73"]}, "run_times": ["r²SCAN ground state, with core levels and field gradients, in VASP, 2 runs (168 to 169 atoms): 686 to 720 s each on 16 vCPUs (AMD EPYC, Intel Xeon).", "LAK ground state, with core levels and field gradients, in VASP (169 atoms): 686 s on 16 vCPUs (Intel Xeon).", "HSE06 ground state, with core levels and field gradients, in VASP (169 atoms): 3,046 s on 16 vCPUs (Intel Xeon)."]}